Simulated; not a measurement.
{"subject": "Segregation of Zn in place of Ni to the Σ3 (112)[1-10] symmetric tilt boundary of NiAl (CsCl type)", "series": ["Guests in place of Ni at the Σ3 (112)[1-10] symmetric tilt boundary of NiAl (CsCl type), in which the guest changes", "Zn in place of Ni at the grain boundaries of NiAl (CsCl type), in which the boundary changes"], "method": "Plane-wave PAW r²SCAN, at a cutoff of 480 eV, with no spin–orbit coupling, zero-point energy or entropy. The periodic cell has 176 sites and one guest for every 0.80 nm² of the boundary, 9.5 Å from its images. Its size is fixed, and its second boundary, whose atoms are held, is 13.0 Å away. The learned potential PET-MAD proposed forms at the boundary from 33 starts. r²SCAN relaxed 4 of those forms, mostly the likeliest to be lowest. The perfect crystal, in a cell of 128 sites, was searched likewise. Throughout, the perfect crystal included, the guest replaces one Ni atom. It may prefer another sort of site, which isn't compared here. A guest beside a vacancy wasn't tried, and a large one may lie lower there. Relaxations ran to 0.015 eV/Å, looser than the program's default, on 5 k-points with a Gaussian smearing of 0.25 eV. Each energy is a single point on 29 k-points, at a smearing of 0.15 eV, with a search for lower electronic states, extrapolated to no smearing. In those the program solves a few k-points and interpolates to the rest, which isn't its default, and the search's trials take a coarser mesh. The other cells' meshes are about as dense. The other methods are such single points on r²SCAN's lowest structures, scaled to their own volume of NiAl: PBEsol (360 eV, lengths × 0.9993) and RPBE (360 eV, lengths × 1.0186). Neighbours are an element's atoms up to 1.25 times as far as its nearest. A Bader charge is left out where the program warned that the basins are ill-defined. A segregation energy is a form's energy less that of the guest's lowest form in the perfect crystal, so a negative one means that the boundary binds it. Whether the guest would dissolve or precipitate isn't tested.", "known_errors": "In our tests on 6 cases in conducting compounds, twice the area moved the lowest segregation energy by 0.03 eV on average (3% of the mean size, and at most 0.05 eV), and the change in the work of separation by 0.02 eV on average (2% of the mean size, and at most 0.03 eV). Harder searches on other potentials found a form over 0.05 eV lower, in the bulk or at the boundary, in 1 of 20 random cases, and on the faces in 1 of 20. The wider cells were of NiAl, RuAl and TiN, the searches were in those, ZrN and TaN, and neither had a silicide or an antisite.", "lab_check": "Too few measurements could be compared to pass or fail our segregation energies in conducting compounds. Against the only one, a loosely measured free energy in NiAl, r²SCAN bound the guest too strongly, by 438% of the measured size.", "clean_boundary": {"method": "r²SCAN", "crystal": "CsCl type", "sigma": 3, "disorientation_deg": 60.0, "energy_J_m2": 0.427, "excess_volume_A": 0.12, "work_of_separation_J_m2": 3.9, "roomiest_hole_radius_A": 1.81, "roomiest_hole_radius_in_the_bulk_A": 1.6, "repeat_in_coincidence_cells": 1, "found_by": "A search of 1,011 trials on interatomic potentials, ranked by the learned PET-MAD, varied the grains' slide, the boundary's number of atoms and its repeat, at the crystal's composition. r²SCAN relaxed the lowest candidates, and this is the lowest of those that ended soundly, or the simplest that ties with it."}, "in_the_perfect_crystal": [{"form": "in place of Ni", "r²SCAN": {"site_without_the_guest": {"neighbours": "8 Al at a mean 2.48 Å and 6 Ni at a mean 2.86 Å", "Voronoi_volume_A3": 11.7}, "guest_to_neighbours_A": {"Al": [2.56, 2.56, 2.56, 2.56, 2.56, 2.56, 2.56, 2.56], "Ni": [2.85, 2.85, 2.85, 2.85, 2.85, 2.85]}, "guest_Voronoi_volume_A3": 12.5, "largest_move_of_the_host_A": 0.08, "guest_Bader_charge_e": -1.06}}], "at_the_boundary": [{"form": "in place of Ni, 1.3 Å from the plane", "such_places_per_nm2": 9.96, "r²SCAN": {"site_without_the_guest": {"neighbours": "7 Al at a mean 2.49 Å and 6 Ni at a mean 2.80 Å", "Voronoi_volume_A3": 12.0}, "guest_to_neighbours_A": {"Ni": [2.41, 2.79, 2.79, 2.89, 2.9, 2.9], "Al": [2.53, 2.57, 2.57, 2.59, 2.59, 2.61, 2.64]}, "guest_Voronoi_volume_A3": 12.8, "largest_move_of_the_host_A": 0.11, "segregation_energy_eV": -0.34}}, {"form": "in place of Ni, on the plane (the roomiest site)", "such_places_per_nm2": 4.98, "r²SCAN": {"site_without_the_guest": {"neighbours": "8 Al at a mean 2.52 Å and 6 Ni at a mean 2.88 Å", "Voronoi_volume_A3": 12.3}, "guest_to_neighbours_A": {"Al": [2.49, 2.6, 2.6, 2.62, 2.67, 2.67, 2.67, 2.67], "Ni": [2.79, 2.79, 2.79, 2.79, 2.92, 2.92]}, "guest_Voronoi_volume_A3": 13.1, "largest_move_of_the_host_A": 0.11, "guest_Bader_charge_e": -0.81, "segregation_energy_eV": -0.08}}, {"form": "in place of Ni, 2.4 Å from the plane", "such_places_per_nm2": 9.96, "r²SCAN": {"site_without_the_guest": {"neighbours": "8 Al at a mean 2.48 Å and 6 Ni at a mean 2.88 Å", "Voronoi_volume_A3": 11.8}, "guest_to_neighbours_A": {"Al": [2.52, 2.52, 2.52, 2.56, 2.57, 2.57, 2.57, 2.6], "Ni": [2.79, 2.79, 2.88, 2.9, 2.91, 2.92]}, "guest_Voronoi_volume_A3": 12.5, "largest_move_of_the_host_A": 0.1, "segregation_energy_eV": 0.08}}, {"form": "in place of Ni, 3.6 Å from the plane (the tightest site)", "such_places_per_nm2": 9.96, "r²SCAN": {"site_without_the_guest": {"neighbours": "8 Al at a mean 2.47 Å and 6 Ni at a mean 2.86 Å", "Voronoi_volume_A3": 11.6}, "guest_to_neighbours_A": {"Al": [2.52, 2.52, 2.54, 2.55, 2.55, 2.56, 2.56, 2.57], "Ni": [2.8, 2.82, 2.82, 2.84, 2.91, 2.91]}, "guest_Voronoi_volume_A3": 12.4, "largest_move_of_the_host_A": 0.08, "segregation_energy_eV": 0.13}}], "lowest_form": {"segregation_energy_eV": {"r²SCAN": -0.34, "PBEsol": -0.33, "RPBE": -0.32}, "agreement": "The methods agree on the sign. In r²SCAN, PBEsol and RPBE the boundary binds the guest. They span 0.02 eV, or 6% of the largest."}, "cohesion": {"method": "The cell is parted at a weak cut, though not the weakest, by 13 Å of vacuum, with a dipole correction, and relaxed. The change in the work of separation is the guest's energy on the faces less that in its lowest form at the boundary (Rice and Wang's measure), so a positive one strengthens it and a negative one embrittles it. This is ideal brittle parting, with no plasticity, and it matters only as far as the guest gathers there. r²SCAN relaxed 3 of the potential's forms on the faces.", "lab_check": "Too few measurements could be compared to pass or fail our changes to cohesion in conducting compounds. r²SCAN had the right sign for 0 of 2 guests that mechanical tests find to strengthen NiAl's boundaries, or for 2 of 2 with the guest left where the cut finds it. No other compound was checked.", "with_the_guest_in_its_lowest_form_on_or_just_under_either_face": {"form": "1.0 Å beyond the outermost plane of a face that ends in Al and Ni, with one Ni site left empty on the other face", "r²SCAN": {"site_without_the_guest": {"neighbours": "5 Al at a mean 2.41 Å and 3 Ni at a mean 2.73 Å"}, "guest_to_neighbours_A": {"Ni": [2.41, 2.41, 2.42], "Al": [2.66, 2.85, 2.85]}, "largest_move_of_the_host_A": 0.17, "guest_Bader_charge_e": 0.06, "change_in_work_function_eV": 0.02, "segregation_energy_eV": -1.31}, "change_in_work_of_separation_eV_per_guest": {"r²SCAN": -0.96, "PBEsol": -0.97, "RPBE": -0.86}, "at_this_coverage": {"r²SCAN": {"J_m2": -0.19, "percent_of_the_clean_work": -4.9}}, "agreement": "The methods agree on the sign. In r²SCAN, PBEsol and RPBE it lowers the work of this parting, which may not be the easiest. They span 0.11 eV, or 11% of the largest."}, "with_the_guest_left_where_that_cut_finds_it": "the same form"}, "structure": {"about": "The lowest form at the boundary, relaxed in r²SCAN, in Å, from the guest outwards. The boundary is normal to z.", "cell": [[8.1, 4.96, 0.0], [-8.1, 4.96, 0.0], [0.0, 0.0, 25.951]], "atoms": "Zn 0.00 0.00 0.00; Ni 0.00 -0.04 2.41; Al 0.00 2.52 -0.18; Al 2.08 0.79 -1.29; Al -2.08 0.79 -1.29; Al 2.11 -0.93 1.17; Al -2.11 -0.93 1.17; Al 0.00 -2.60 -0.18; Al 0.00 -0.90 -2.48; Ni 2.02 1.57 1.12; Ni -2.02 1.57 1.12; Ni 0.00 1.57 -2.43; Ni 2.01 -1.70 -1.22; Ni -2.01 -1.70 -1.22; Al 0.00 2.42 2.43; Al 0.00 -2.53 2.43; Ni 2.04 3.26 -1.23; Ni -2.04 3.26 -1.23; Ni -4.06 -0.03 -0.13; Ni 4.06 -0.03 -0.13; Ni 2.02 -3.39 1.12; Ni -2.03 -3.39 1.12; Al 2.03 0.76 3.52; Al -2.03 0.76 3.52; Ni -2.02 -0.06 -3.61; Ni 2.02 -0.06 -3.61; Ni 0.00 -3.38 -2.46; Ni 2.02 -1.71 3.51; Ni -2.03 -1.71 3.51; Al 4.05 2.42 -0.18; Al -4.06 2.42 -0.18; Ni 4.07 -0.02 2.41; Ni -4.07 -0.02 2.41; Al 0.00 4.08 -2.45; Al 2.02 2.42 -3.60; Al -2.02 2.42 -3.60; Al 0.00 -0.89 4.71; Al 4.05 -0.88 -2.44; Al -4.05 -0.88 -2.44; Al 0.00 0.77 -4.78; Al 2.02 -2.54 -3.61; Al -2.02 -2.54 -3.61; Ni 0.00 4.94 -0.14; Ni 0.00 1.57 4.71; Ni 4.07 1.59 -2.47; Ni -4.07 1.59 -2.47; Ni 0.00 -1.73 -4.79; Ni 2.02 3.25 3.49; Ni -2.02 3.25 3.48; Al 4.04 2.41 2.44; Al -4.04 2.41 2.44; Ni 0.00 4.94 2.38; Ni 0.00 3.24 -4.77; Ni 0.00 -3.38 4.71; Ni 2.03 -0.07 5.87; Ni -2.03 -0.07 5.87; Al 0.00 4.07 4.69; Al 6.07 -0.90 1.13; Al -6.07 -0.90 1.13; Al 6.07 0.76 -1.27; Al -6.07 0.76 -1.27; Al 4.05 -0.89 4.70; Al -4.05 -0.89 4.70; Al 4.05 0.76 -4.79; Al -4.05 0.76 -4.79; Al 2.03 -0.88 -5.94; Al -2.03 -0.88 -5.94; Al 0.00 -4.20 -4.79; Ni 4.05 1.57 4.72; Ni -4.05 1.57 4.72; Ni -4.05 -1.72 -4.76; Ni 4.05 -1.72 -4.76; Ni 2.02 1.61 -5.97; Ni -2.02 1.61 -5.97; Al 2.02 2.41 5.86; Al -2.02 2.41 5.86; Al 2.02 -2.55 5.87; Al -2.03 -2.55 5.87; Al 6.08 0.76 3.52; Al -6.08 0.76 3.52; Ni 6.08 -0.06 -3.62; Ni -6.08 -0.06 -3.62; Al 0.00 0.75 7.04; Ni 0.00 -0.06 -7.12; Ni 2.02 -3.35 -5.97; Ni -2.03 -3.35 -5.97; Ni 0.00 -1.73 7.02; Al 0.00 2.42 -7.13; Al 0.00 -2.54 -7.13; Ni 0.00 3.23 7.01; Al 4.05 0.75 7.05; Al -4.05 0.75 7.04; Ni 4.05 -0.05 -7.12; Ni -4.05 -0.05 -7.12; Al 0.00 -4.21 7.04; Ni 4.05 -1.74 7.02; Ni -4.05 -1.74 7.02; Ni 6.08 -0.07 5.87; Ni -6.08 -0.07 5.87; Al 2.03 -0.89 8.20; Al -2.03 -0.89 8.20; Al 6.07 -0.88 -5.94; Al -6.07 -0.88 -5.94; Al 4.05 2.42 -7.12; Al -4.05 2.42 -7.12; Al 2.02 0.76 -8.29; Al -2.03 0.76 -8.29; Ni 2.02 1.60 8.22; Ni -2.03 1.60 8.22; Ni 0.00 4.90 -7.12; Ni 2.03 -1.70 -8.27; Ni -2.03 -1.70 -8.27; Ni 2.02 3.26 -8.27; Ni -2.02 3.26 -8.27; Ni 2.02 -3.36 8.23; Ni -2.03 -3.36 8.23; Ni 0.00 -0.06 9.37; Al 0.00 -0.89 -9.47; Ni 0.00 1.58 -9.49; Al 0.00 2.42 9.38; Al 0.00 -2.54 9.38; Ni 0.00 -3.38 -9.50; Ni 4.05 -0.06 9.37; Ni -4.05 -0.06 9.37; Al 6.08 -0.89 8.20; Al -6.08 -0.89 8.20; Al 0.00 4.07 -9.47; Al 6.07 0.76 -8.29; Al -6.07 0.76 -8.29; Al -4.05 -0.89 -9.47; Al 4.05 -0.89 -9.47; Ni 4.05 1.58 -9.50; Ni -4.05 1.58 -9.50; Al 4.05 2.42 9.38; Al -4.05 2.42 9.38; Ni 0.00 4.90 9.37; Al -2.02 0.76 10.54; Al 2.02 0.76 10.54; Ni -2.02 -0.10 -10.59; Ni 2.03 -0.10 -10.59; Ni 2.03 -1.71 10.52; Ni -2.03 -1.71 10.52; Al -2.02 2.41 -10.54; Al 2.03 2.41 -10.54; Al -2.02 -2.55 -10.54; Al 2.03 -2.55 -10.54; Ni 2.02 3.25 10.52; Ni -2.02 3.25 10.52; Al 0.00 -0.89 11.72; Ni 0.00 1.58 11.75; Al 0.00 0.76 -11.85; Ni 0.00 -1.71 -11.85; Al 6.07 0.76 10.55; Al -6.08 0.76 10.55; Ni -6.07 -0.10 -10.59; Ni 6.08 -0.10 -10.59; Ni 0.00 -3.38 11.75; Ni 0.00 3.25 -11.85; Al 0.00 4.07 11.72; Al -4.05 -0.89 11.72; Al 4.05 -0.89 11.72; Ni 4.05 1.58 11.75; Ni -4.05 1.58 11.75; Al -4.05 0.76 -11.85; Al 4.05 0.76 -11.85; Al 0.00 -4.20 -11.85; Ni -4.05 -1.71 -11.85; Ni 4.05 -1.71 -11.85; Ni -2.02 -0.10 12.84; Ni 2.03 -0.10 12.84; Al -2.02 2.41 12.80; Al 2.03 2.41 12.80; Al -2.02 -2.55 12.80; Al 2.03 -2.55 12.80; Ni -6.07 -0.10 12.84; Ni 6.08 -0.10 12.84"}, "run_times": ["relaxations with the learned potential PET-MAD, which propose the guest's sites, 3 runs (128 to 176 atoms): 33 to 238 s each on 16 vCPUs (AMD EPYC, Intel Xeon).", "r²SCAN relaxation, 9 runs (128 to 176 atoms): 86 to 403 s each on 8 vCPUs (AMD EPYC).", "r²SCAN single point, with a search for lower electronic states, in the DFT code, 7 runs (128 to 176 atoms): 30 to 70 s each on one H200.", "PBEsol stresses of the perfect crystal, for its lattice, in the DFT code (2 atoms): 5 s on 16 vCPUs (AMD EPYC).", "PBEsol single point, with a search for lower electronic states, in the DFT code, 3 runs (128 to 176 atoms): 17 to 31 s each on one H200.", "PBEsol single point, with a search for lower electronic states, in the DFT code, 3 runs (128 to 176 atoms): 56 to 456 s each on 16 vCPUs (AMD EPYC).", "RPBE stresses of the perfect crystal, for its lattice, in the DFT code (2 atoms): 7 s on 16 vCPUs (AMD EPYC).", "RPBE single point, with a search for lower electronic states, in the DFT code, 3 runs (128 to 176 atoms): 25 to 30 s each on one H200.", "RPBE single point, with a search for lower electronic states, in the DFT code, 3 runs (128 to 176 atoms): 88 to 394 s each on 16 vCPUs (AMD EPYC).", "r²SCAN single point, with a search for lower electronic states, in the DFT code, 2 runs (176 atoms): 49 to 74 s each on one H100.", "r²SCAN relaxation, 2 runs (176 atoms): 14 s each on one H100.", "r²SCAN relaxation, 2 runs (176 atoms): 15 to 18 s each on one H200."]}